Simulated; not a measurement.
{"subject": "Diffusion of P in place of Ni, with one Ni vacancy, along the coincidence interface of NiAl(110) with O-terminated α-quartz SiO2(0001)", "series": ["Vacancies, alone or with a guest, diffusing along the coincidence interface of NiAl(110) with O-terminated α-quartz SiO2(0001), in which the moving element changes", "Diffusion of P in place of Ni, with one Ni vacancy, along interfaces of NiAl (CsCl type), in which the liner or cap changes"], "method": "Plane-wave PAW r²SCAN, at a cutoff of 540 eV, with no spin–orbit coupling, zero-point energy, tunnelling or entropy. The periodic cell has 320 sites and one defect, 8.6 Å from its images. Its size is fixed, as are the atoms at its second interface, 12.1 Å away through the NiAl and 10.9 Å on the other side. The perfect crystal's cell has 128 sites, and meshes that are about as dense. A learned potential proposed the defect's forms and the hops between them, some of several atoms at once, from 4.5 Å into the NiAl, where heights are negative, to 1.0 Å beyond the interface. The guest wasn't tried on the sites of the SiO2 or inside that, where it may lie lower. An optimiser of ours then relaxed on r²SCAN's forces the forms that might be lowest, and the forms and saddles of the lowest routes, aiming at 0.03 eV/Å, on 2 k-points and with a Gaussian smearing of 0.25 eV. Those runs had no spin. It passed by those of the host's hops that the potential, corrected by the case's DFT results, put about 0.3 eV or more under their route's top. For some lesser hop it found only a path that stays under the route's top, and no saddle. Hops in which atoms pass from site to site in a ring round the cell, or that take an antisite about half its width from the rest of the defect, were left out. Each relaxed hop was traced from end to end, in steps that move no atom by more than about 1 Å, so a short one may have no points but its ends and its top. No frequencies were calculated. Each energy is a single point on 14 k-points, with a search for lower electronic states, extrapolated from a smearing of 0.15 eV. There the program solves a few k-points and interpolates to the rest, and the search's trials take a coarser mesh. The other methods are such single points on r²SCAN's deciding structures, on 14 k-points, scaled to their own volume of NiAl: PBEsol (510 eV, lengths × 0.9993) and RPBE (510 eV, lengths × 1.0186). Lengths, charges and moments are r²SCAN's. A route is a chain of hops that carries P on without end, at least partly along the named direction, and its migration barrier is its highest point over that defect's lowest form. A guest and its vacancy or extra atom travel together, within about half the cell's width, so routes on which they part are left out. Of the host's atoms only Ni was sent from site to site, so forms and routes with antisites weren't sought, though any that turned up count. They could raise or lower the barrier. Each migration barrier counts from the lowest state in its own cell, so where the interface binds the mover it can have a higher one than the crystal and still carry more.", "known_errors": "In random cases without a gap, a second search, twice as hard and on another potential, changed the easiest direction's value by 0.03 eV on average (2% of the mean value), and by over 0.1 eV in 4 of 32, and the other direction's by 0.02 eV on average (1% of the mean value), and by over 0.1 eV in 3 of 32. In tests, mostly of metals' grain boundaries, a new search in a cell of about twice the area changed the easiest direction's value by 0.15 eV on average (8% of the mean value), and by over 0.1 eV in 7 of 12, and the other direction's by 0.13 eV on average (6% of the mean value), and by over 0.1 eV in 3 of 11. One ordered boundary or interface at 0 K isn't a real one, which is more disordered and has many routes. ", "lab_check": "This sort missed its lab check, of activation energies along wires' interfaces. Differences between liners or caps were off by 0.39 eV, or 128% of their measured size. Real liners and caps are often amorphous, and ours are crystals.", "clean_interface": {"method": "r²SCAN", "surface_cells_of_wire_and_partner": [15, 8], "angle_between_their_shortest_lattice_vectors_deg": 30.0, "wire_strain_percent": 0, "partner_principal_strains_percent": [2.9, 0.8], "wire_thickness_A": 12.1, "partner_thickness_A": 10.9, "wire_atoms_in_a_full_layer": 30, "wire_atoms_added_at_the_interface": 4, "wires_outer_layers": [{"atoms": 5, "spacing_from_the_partners_first_layer_A": 0.46}, {"atoms": 29, "spacing_from_the_partners_first_layer_A": 2.39}], "pairs_across_the_interface": {"Al-O": {"shortest_A": 1.72, "within_2.24_A": {"pairs_per_nm2": 14.4, "mean_A": 1.88}}, "Al-Si": {"shortest_A": 2.82}, "Ni-O": {"shortest_A": 2.18, "within_2.28_A": {"pairs_per_nm2": 1.1, "mean_A": 2.21}}, "Ni-Si": {"shortest_A": 3.21}}, "work_of_separation_J_m2": 5.68, "parted_face": "The faces keep the interface's own arrangement or number of atoms, so they aren't both perfect.", "work_of_adhesion_against_a_perfect_face_J_m2": 5.0, "work_of_parting_one_layer_within_the_wire_J_m2": 3.37, "bonds_that_the_partners_bare_face_formed_A": {"O-O": [1.44, 1.61, 1.61, 1.61, 1.61, 1.62, 1.62]}, "partner": "Every layer of it has distorted, by 0.31 to 1.19 Å.", "found_by": "learned potentials' searches over translations and the number of the wire's formula units, with the lowest forms relaxed in r²SCAN. The orientation and termination were chosen, and the interface was kept sharp.", "antisites": "The clean interface already has Ni on sites of the crystal's Al (1.3 to 1.6 Å from the plane). Sites here are named by their atoms in the clean cell. So a guest or vacancy in such an atom's place is really on the other sublattice, and its binding includes that antisite's removal, while the other element in its place restores the crystal's order."}, "doubts": ["Some of these results are doubtful; see the notes after them."], "in_the_perfect_crystal": [{"defect": "P in place of Ni, with one Ni vacancy", "searched": {"PET-MAD": {"starts": 20, "forms": 11, "paths": 55}, "r²SCAN": {"forms": 5, "paths": 3}}, "forms": [{"form": "A", "P": {"neighbours_A": {"Al": [2.49, 2.5, 2.5, 2.5, 2.59, 2.6, 2.6, 2.6], "Ni": [2.86, 2.87, 2.88, 2.89, 3.11]}, "next_atom_beyond_those_A": 3.97, "Voronoi_volume_A3": 12.9, "from_the_nearest_Ni_site_A": 0.13, "Bader_charge_e": -2.21}, "emptiest_Ni_site_before_it_was_emptied": {"neighbours_A": {"Al": [2.48, 2.48, 2.48, 2.48, 2.48, 2.48, 2.48, 2.48], "Ni": [2.86, 2.86, 2.86, 2.86, 2.86, 2.86]}, "next_atom_beyond_those_A": 4.05, "Voronoi_volume_A3": 11.7}, "nearest_atom_to_that_site_now_A": 2.43, "P_to_that_A": 2.73, "over_the_lowest_form_eV": {"r²SCAN": 0.0}}, {"form": "B", "P": {"neighbours_A": {"Al": [2.5, 2.5, 2.51, 2.51, 2.63, 2.64, 2.64, 2.8], "Ni": [2.57, 2.58, 2.59, 3.16, 3.17, 3.17]}, "next_atom_beyond_those_A": 3.78, "Voronoi_volume_A3": 12.6, "from_the_nearest_Ni_site_A": 0.36}, "emptiest_Ni_site_before_it_was_emptied": {"neighbours_A": {"Al": [2.48, 2.48, 2.48, 2.48, 2.48, 2.48, 2.48, 2.48], "Ni": [2.86, 2.86, 2.86, 2.86, 2.86, 2.86]}, "next_atom_beyond_those_A": 4.05, "Voronoi_volume_A3": 11.7}, "nearest_atom_to_that_site_now_A": 2.1, "P_to_that_A": 4.6, "over_the_lowest_form_eV": {"r²SCAN": 0.01}}, {"form": "C", "P": {"neighbours_A": {"Ni": [2.25, 2.34, 2.34, 2.36, 2.38, 2.38], "Al": [2.59, 2.72, 2.72, 2.86]}, "next_atom_beyond_those_A": 3.01, "Voronoi_volume_A3": 12.0, "from_the_nearest_Ni_site_A": 2.25}, "antisites": ["Al on Ni, 4.0 Å from the empty site", "P on Al, 2.5 Å from the empty site"], "element_of_the_empty_site": "Ni", "emptiest_Ni_site_before_it_was_emptied": {"neighbours_A": {"Al": [2.48, 2.48, 2.48, 2.48, 2.48, 2.48, 2.48, 2.48], "Ni": [2.86, 2.86, 2.86, 2.86, 2.86, 2.86]}, "next_atom_beyond_those_A": 4.05, "Voronoi_volume_A3": 11.7}, "nearest_atom_to_that_site_now_A": 0.13, "P_to_that_A": 2.71, "host_atoms_well_off_their_sites": 1, "over_the_lowest_form_eV": {"r²SCAN": 0.39}}, {"form": "D", "P": {"neighbours_A": {"Ni": [2.23, 2.29, 2.32, 2.32, 2.33, 2.33]}, "next_atom_beyond_those_A": 2.67, "Voronoi_volume_A3": 11.9, "from_the_nearest_Ni_site_A": 2.23, "Bader_charge_e": -0.77}, "antisites": ["Al on Ni, 2.9 Å from the empty site", "P on Al, 2.5 Å from the empty site"], "element_of_the_empty_site": "Ni", "emptiest_Ni_site_before_it_was_emptied": {"neighbours_A": {"Al": [2.48, 2.48, 2.48, 2.48, 2.48, 2.48, 2.48, 2.48], "Ni": [2.86, 2.86, 2.86, 2.86, 2.86, 2.86]}, "next_atom_beyond_those_A": 4.05, "Voronoi_volume_A3": 11.7}, "nearest_atom_to_that_site_now_A": 0.08, "P_to_that_A": 2.73, "host_atoms_well_off_their_sites": 1, "over_the_lowest_form_eV": {"r²SCAN": 0.63}}], "main_hops": [{"hop": 1, "between_forms": ["A", "A"], "atoms_that_move_A": [["P", 2.6]], "P_at_the_top": {"neighbours_A": {"Al": [2.26, 2.26, 2.26, 2.27]}, "next_atom_beyond_those_A": 3.27, "Voronoi_volume_A3": 15.8, "Bader_charge_e": -2.0}, "top_over_its_two_ends_eV": {"r²SCAN": [1.76, 1.76]}, "top_over_the_lowest_form_eV": {"r²SCAN": 1.76}}, {"hop": 2, "between_forms": ["C", "D"], "atoms_that_move_A": [["Ni", 2.77]], "Ni_at_the_top": {"neighbours_A": {"P": [2.04], "Al": [2.28, 2.32, 2.57, 2.66], "Ni": [2.66, 2.75, 2.78]}, "next_atom_beyond_those_A": 3.1, "Voronoi_volume_A3": 14.5}, "top_over_its_two_ends_eV": {"r²SCAN": [1.59, 1.36]}, "top_over_the_lowest_form_eV": {"r²SCAN": 1.98}}], "lowest_route_in_any_direction": {"hops_in_a_repeat": 9, "repeat_A": 2.86, "highest_hop": 2, "migration_barrier_eV": {"r²SCAN": 1.98, "PBEsol": 1.95, "RPBE": 1.82}}}], "at_the_interface": [{"defect": "P in place of Ni, with one Ni vacancy", "searched": {"PET-MAD": {"starts": 292, "forms": 308, "paths": 315}, "r²SCAN": {"forms": 63, "paths": 35, "further_tops_looked_at": 12}}, "forms": [{"form": "A", "P": {"height_A": -1.63, "neighbours_A": {"Ni": [2.28, 2.3, 2.31, 2.32]}, "next_atom_beyond_those_A": 2.63, "Voronoi_volume_A3": 17.2, "from_the_nearest_Ni_site_A": 0.16}, "emptiest_Ni_site_before_it_was_emptied": {"height_A": -1.55, "neighbours_A": {"Al": [2.29, 2.31, 2.48, 2.52, 2.61], "Ni": [2.48, 2.59, 2.74]}, "next_atom_beyond_those_A": 2.88, "Voronoi_volume_A3": 14.7}, "nearest_atom_to_that_site_now_A": 2.13, "P_to_that_A": 2.63, "host_atoms_well_off_their_sites": 1, "over_the_lowest_form_eV": {"r²SCAN": 0.0}}, {"form": "B", "P": {"height_A": -1.62, "neighbours_A": {"Ni": [2.3, 2.3, 2.31, 2.31]}, "next_atom_beyond_those_A": 2.65, "Voronoi_volume_A3": 17.1, "from_the_nearest_Ni_site_A": 0.12}, "emptiest_Ni_site_before_it_was_emptied": {"height_A": -1.55, "neighbours_A": {"Al": [2.29, 2.31, 2.48, 2.52, 2.61], "Ni": [2.48, 2.59, 2.74]}, "next_atom_beyond_those_A": 2.88, "Voronoi_volume_A3": 14.7}, "nearest_atom_to_that_site_now_A": 2.13, "P_to_that_A": 2.59, "over_the_lowest_form_eV": {"r²SCAN": 0.07}}, {"form": "C", "P": {"height_A": -1.57, "neighbours_A": {"Ni": [2.28, 2.28, 2.29, 2.45], "Al": [2.61, 2.67, 2.76]}, "next_atom_beyond_those_A": 2.88, "Voronoi_volume_A3": 15.4, "from_the_nearest_Ni_site_A": 0.08}, "emptiest_Ni_site_before_it_was_emptied": {"height_A": -1.73, "neighbours_A": {"Al": [2.33, 2.33, 2.39, 2.4, 2.44], "Ni": [2.43, 2.45, 2.62, 2.66, 2.87, 2.93], "O": [2.98]}, "next_atom_beyond_those_A": 3.53, "Voronoi_volume_A3": 11.6}, "nearest_atom_to_that_site_now_A": 2.14, "P_to_that_A": 2.47, "over_the_lowest_form_eV": {"r²SCAN": 0.1}}, {"form": "D", "P": {"height_A": -1.49, "neighbours_A": {"Al": [2.36, 2.47, 2.52, 2.59, 2.79], "Ni": [2.45, 2.66], "O": [2.96, 2.98]}, "next_atom_beyond_those_A": 3.23, "Voronoi_volume_A3": 18.9, "from_the_nearest_Ni_site_A": 0.22}, "emptiest_Ni_site_before_it_was_emptied": {"height_A": -1.65, "neighbours_A": {"Ni": [2.37, 2.41, 2.43, 2.45, 2.48], "Al": [2.47, 2.57, 2.69, 2.8, 2.83]}, "next_atom_beyond_those_A": 3.46, "Voronoi_volume_A3": 14.8}, "nearest_atom_to_that_site_now_A": 2.09, "P_to_that_A": 2.44, "over_the_lowest_form_eV": {"r²SCAN": 1.68}}, {"form": "E", "P": {"height_A": -1.48, "neighbours_A": {"Ni": [2.31, 2.35, 2.59], "Al": [2.45, 2.52, 2.54, 2.6, 2.74]}, "next_atom_beyond_those_A": 2.97, "Voronoi_volume_A3": 14.9, "from_the_nearest_Ni_site_A": 0.21}, "emptiest_Ni_site_before_it_was_emptied": {"height_A": -1.65, "neighbours_A": {"Ni": [2.37, 2.41, 2.43, 2.45, 2.48], "Al": [2.47, 2.57, 2.69, 2.8, 2.83]}, "next_atom_beyond_those_A": 3.46, "Voronoi_volume_A3": 14.8}, "nearest_atom_to_that_site_now_A": 2.21, "P_to_that_A": 4.64, "host_atoms_well_off_their_sites": 2, "over_the_lowest_form_eV": {"r²SCAN": 1.9}}, {"form": "F", "P": {"height_A": -1.4, "neighbours_A": {"Ni": [2.16, 2.24, 2.68], "Al": [2.4, 2.6, 2.66]}, "next_atom_beyond_those_A": 2.88, "Voronoi_volume_A3": 15.3, "from_the_nearest_Ni_site_A": 2.17}, "emptiest_Ni_site_before_it_was_emptied": {"height_A": -1.39, "neighbours_A": {"O": [2.24], "Al": [2.38, 2.42, 2.42, 2.52, 2.64, 2.71], "Ni": [2.67, 2.75]}, "next_atom_beyond_those_A": 2.9, "Voronoi_volume_A3": 13.5}, "nearest_atom_to_that_site_now_A": 2.33, "P_to_that_A": 3.26, "host_atoms_well_off_their_sites": 2, "over_the_lowest_form_eV": {"r²SCAN": 2.05}}, {"form": "G", "P": {"height_A": -1.39, "neighbours_A": {"Al": [2.32, 2.47, 2.57, 2.67, 2.83], "Ni": [2.32, 2.32, 2.34]}, "next_atom_beyond_those_A": 3.0, "Voronoi_volume_A3": 13.8, "from_the_nearest_Ni_site_A": 0.46}, "emptiest_Ni_site_before_it_was_emptied": {"height_A": -1.43, "neighbours_A": {"Al": [2.35, 2.39, 2.53, 2.55, 2.57, 2.62], "Ni": [2.7, 2.72, 2.72]}, "next_atom_beyond_those_A": 3.05, "Voronoi_volume_A3": 15.5}, "nearest_atom_to_that_site_now_A": 2.13, "P_to_that_A": 4.09, "over_the_lowest_form_eV": {"r²SCAN": 2.88}}, {"form": "H", "P": {"height_A": -0.14, "neighbours_A": {"Ni": [2.09, 2.22, 2.34], "Al": [2.26, 2.32]}, "next_atom_beyond_those_A": 2.81, "Voronoi_volume_A3": 14.8, "from_the_nearest_Ni_site_A": 1.87}, "emptiest_Ni_site_before_it_was_emptied": {"height_A": -3.15, "neighbours_A": {"Al": [2.47, 2.48, 2.5, 2.51, 2.51, 2.56, 2.58, 2.6], "Ni": [2.59, 2.77, 2.79, 2.94, 2.99, 3.01]}, "next_atom_beyond_those_A": 3.39, "Voronoi_volume_A3": 12.1}, "nearest_atom_to_that_site_now_A": 2.26, "P_to_that_A": 4.96, "over_the_lowest_form_eV": {"r²SCAN": 2.94}}, {"form": "I", "P": {"height_A": -1.41, "neighbours_A": {"Ni": [2.11, 2.33, 2.34], "Al": [2.38]}, "next_atom_beyond_those_A": 2.62, "Voronoi_volume_A3": 14.2, "from_the_nearest_Ni_site_A": 0.77}, "emptiest_Ni_site_before_it_was_emptied": {"height_A": -3.15, "neighbours_A": {"Al": [2.47, 2.48, 2.5, 2.51, 2.51, 2.56, 2.58, 2.6], "Ni": [2.59, 2.77, 2.79, 2.94, 2.99, 3.01]}, "next_atom_beyond_those_A": 3.39, "Voronoi_volume_A3": 12.1}, "nearest_atom_to_that_site_now_A": 2.3, "P_to_that_A": 3.94, "over_the_lowest_form_eV": {"r²SCAN": 2.95}}, {"form": "J", "P": {"height_A": -1.46, "neighbours_A": {"Ni": [2.12, 2.24, 2.28], "Al": [2.42, 2.63]}, "next_atom_beyond_those_A": 2.88, "Voronoi_volume_A3": 15.1, "from_the_nearest_Ni_site_A": 1.9}, "emptiest_Ni_site_before_it_was_emptied": {"height_A": -1.39, "neighbours_A": {"O": [2.24], "Al": [2.38, 2.42, 2.42, 2.52, 2.64, 2.71], "Ni": [2.67, 2.75]}, "next_atom_beyond_those_A": 2.9, "Voronoi_volume_A3": 13.5}, "nearest_atom_to_that_site_now_A": 2.37, "P_to_that_A": 3.23, "host_atoms_well_off_their_sites": 4, "over_the_lowest_form_eV": {"r²SCAN": 2.99}}, {"form": "K", "P": {"height_A": -1.27, "neighbours_A": {"Ni": [2.29, 2.44, 2.46], "Al": [2.35, 2.63, 2.67, 2.7, 2.7, 2.85]}, "next_atom_beyond_those_A": 3.25, "Voronoi_volume_A3": 14.3, "from_the_nearest_Ni_site_A": 0.3}, "emptiest_Ni_site_before_it_was_emptied": {"height_A": -3.27, "neighbours_A": {"Al": [2.45, 2.46, 2.47, 2.49, 2.55, 2.57, 2.64, 2.71], "Ni": [2.67, 2.72, 2.84, 2.84, 2.85, 3.11]}, "next_atom_beyond_those_A": 3.81, "Voronoi_volume_A3": 12.2}, "nearest_atom_to_that_site_now_A": 2.39, "P_to_that_A": 2.81, "over_the_lowest_form_eV": {"r²SCAN": 3.1}}], "main_hops": [{"hop": 1, "between_forms": ["D", "E"], "atoms_that_move_A": [["P", 2.91], ["Ni", 2.67], ["Ni", 0.94]], "P_at_the_top": {"height_A": -1.4, "neighbours_A": {"Ni": [2.06, 2.24], "Al": [2.32, 2.38, 2.45]}, "next_atom_beyond_those_A": 2.77, "Voronoi_volume_A3": 13.9}, "top_over_its_two_ends_eV": {"r²SCAN": [1.23, 1.01]}, "top_over_the_lowest_form_eV": {"r²SCAN": 2.91}}, {"hop": 2, "between_forms": ["one that isn't listed", "one that isn't listed"], "atoms_that_move_A": [["Ni", 3.08]], "Ni_at_the_top": {"height_A": -1.14, "neighbours_A": {"O": [2.07], "Al": [2.28, 2.29, 2.43]}, "next_atom_beyond_those_A": 2.87, "Voronoi_volume_A3": 18.1}, "top_over_the_lowest_form_eV": {"r²SCAN": 2.95}}, {"hop": 3, "between_forms": ["one that isn't listed", "J"], "atoms_that_move_A": [["Ni", 1.62]], "Ni_at_the_top": {"height_A": -2.58, "neighbours_A": {"P": [2.26], "Al": [2.32, 2.4, 2.47], "Ni": [2.43, 2.44]}, "next_atom_beyond_those_A": 2.8, "Voronoi_volume_A3": 14.8}, "top_over_the_lowest_form_eV": {"r²SCAN": 3.01}}, {"hop": 4, "between_forms": ["J", "F"], "atoms_that_move_A": [["Ni", 2.2]], "Ni_at_the_top": {"height_A": -2.3, "neighbours_A": {"P": [2.26], "Al": [2.31, 2.35, 2.39], "Ni": [2.49, 2.64]}, "next_atom_beyond_those_A": 2.86, "Voronoi_volume_A3": 15.6}, "top_over_its_two_ends_eV": {"r²SCAN": [0.03, 0.96]}, "top_over_the_lowest_form_eV": {"r²SCAN": 3.01}}, {"hop": 5, "between_forms": ["I", "H"], "atoms_that_move_A": [["P", 2.87]], "P_at_the_top": {"height_A": -1.43, "neighbours_A": {"Ni": [2.0, 2.14, 2.28, 2.51], "Al": [2.38, 2.58]}, "next_atom_beyond_those_A": 2.76, "Voronoi_volume_A3": 14.1}, "top_over_its_two_ends_eV": {"r²SCAN": [0.84, 0.84]}, "top_over_the_lowest_form_eV": {"r²SCAN": 3.78}}, {"hop": 6, "between_forms": ["G", "K"], "atoms_that_move_A": [["Ni", 2.58], ["Ni", 0.82]], "Ni_at_the_top": {"height_A": -1.79, "neighbours_A": {"P": [2.28], "Al": [2.29, 2.32, 2.36]}, "next_atom_beyond_those_A": 2.61, "Voronoi_volume_A3": 17.4}, "top_over_its_two_ends_eV": {"r²SCAN": [1.38, 1.16]}, "top_over_the_lowest_form_eV": {"r²SCAN": 4.26}}], "lowest_route_along_[001]": {"hops_in_a_repeat": 18, "repeat_A": {"[001]": 8.59, "[1-10]": 0.0}, "highest_hop": 4, "migration_barrier_eV": {"r²SCAN": 3.01, "PBEsol": 3.01, "RPBE": 2.46}}, "lowest_route_along_[1-10]": {"hops_in_a_repeat": 39, "repeat_A": {"[001]": 0.0, "[1-10]": 20.25}, "highest_hop": 6, "migration_barrier_eV": {"r²SCAN": 4.26, "PBEsol": 4.18, "RPBE": 3.57}}}], "result": {"in the perfect crystal": {"migration_barrier_eV": {"r²SCAN": 1.98, "PBEsol": 1.95, "RPBE": 1.82}}, "along [001]": {"migration_barrier_eV": {"r²SCAN": 3.01, "PBEsol": 3.01, "RPBE": 2.46}}, "along [1-10]": {"migration_barrier_eV": {"r²SCAN": 4.26, "PBEsol": 4.18, "RPBE": 3.57}}, "segregation_energy_eV_negative_if_bound": {"r²SCAN": -4.91, "PBEsol": -4.45, "RPBE": -4.26}, "easiest_top_over_the_lowest_state_in_the_perfect_crystal_eV": {"r²SCAN": -1.9, "PBEsol": -1.44, "RPBE": -1.8}, "easiest_direction_less_the_perfect_crystal_eV": {"r²SCAN": 1.03, "PBEsol": 1.06, "RPBE": 0.65}, "agreement": "The methods agree on the sign. In r²SCAN, PBEsol and RPBE the migration barrier is higher along the interface. They span 0.41 eV, or 39% of the largest.", "with_the_segregation_energy_counted": {"about": "That difference plus the segregation energy is the change in the activation energy of the flux that this defect carries, while it's dilute and in equilibrium with the perfect crystal. A strongly bound one soon fills its sites, and then gains less. Another defect may carry more.", "easiest_direction_less_the_perfect_crystal_eV": {"r²SCAN": -3.89, "PBEsol": -3.39, "RPBE": -3.61}, "agreement": "The methods agree on the sign. In r²SCAN, PBEsol and RPBE that flux has a lower activation energy along the interface. They span 0.50 eV, or 13% of the largest."}, "log10_rates": {"about": "The common logarithm of (kT/h) exp(−E/kT), per second, with that migration barrier as E. The prefactor is assumed, and entropies and correlation are left out, so it may be off by a few powers of ten. It's for a defect that is already there.", "at_100_C": {"easiest direction": {"r²SCAN": -27.8, "PBEsol": -27.8, "RPBE": -20.3, "spread": 7.5}, "perfect crystal": {"r²SCAN": -13.9, "PBEsol": -13.4, "RPBE": -11.7, "spread": 2.2}}, "at_400_C": {"easiest direction": {"r²SCAN": -9.4, "PBEsol": -9.4, "RPBE": -5.3, "spread": 4.1}, "perfect crystal": {"r²SCAN": -1.7, "PBEsol": -1.5, "RPBE": -0.5, "spread": 1.2}}}}, "structures": {"of": "P in place of Ni, with one Ni vacancy, at the interface, relaxed in r²SCAN", "cell_A": [[8.5906, 0.0, 0.0], [0.0, 20.2483, 0.0], [-0.2055, -1.1179, 22.9978]], "interface_at_z_A": 11.5, "symbols": "Al Al Al Al Al Al Al Al Al Al Al Al Al Al Al Si Si Si Si Si Si Si Si O O O O O O O O O O O O O O O O Ni Ni Ni Ni Ni Ni Ni Ni Ni Ni Ni Ni Ni Ni Ni Al Al Al Al Al Al Al Al Al Al Al Al Al Al Al Al Al Al Al Al Al Al Al Al Al Al Al Al Al Al Al Al Al Al Al Al Al Al Al Al Al Al Al Al Al Al Al Al Al Al Al Al Al Al Al Al Al Al Al Al Al Al Al Al Al Al Al Al Al Al Al Al Al Al Al O O O O O O O O O O O O O O O O Si Si Si Si Si Si Si Si O O O O O O O O O O O O O O O O Si Si Si Si Si Si Si Si O O O O O O O O O O O O O O O O Si Si Si Si Si Si Si Si O O O O O O O O O O O O O O O O Si Si Si Si Si Si Si Si O O O O O O O O O O O O O O O O Al Al Ni Ni Ni Ni Ni Ni Ni Ni Ni Ni Ni Ni Ni Ni Ni Ni Ni Ni Ni Ni Ni Ni Ni Ni Ni Ni Ni Ni Ni Ni Ni Ni Ni Ni Ni Ni Ni Ni Ni Ni Ni Ni Ni Ni Ni Ni Ni Ni Ni Ni Ni Ni Ni Ni Ni Ni Ni Ni Ni Ni Ni Ni Ni Ni Ni Ni Ni Ni Ni Ni Ni Ni Ni Ni Ni P", "lowest_form_A": [[0.32, 1.73, 0.01], [-0.1, 4.44, 22.55], [0.33, 8.46, 22.94], [0.19, 12.48, 23.0], [0.07, 16.78, 22.88], [2.83, 0.67, 22.97], [3.29, 5.0, 22.6], [2.36, 9.73, 21.54], [2.89, 12.56, 22.99], [3.01, 16.68, 22.89], [5.64, 0.66, 22.92], [6.07, 5.73, 0.18], [5.98, 9.55, 0.02], [5.87, 12.32, 22.56], [5.81, 16.92, 22.61], [6.15, -0.82, 20.42], [6.05, 14.71, 20.44], [5.92, 9.85, 20.38], [5.83, 4.63, 20.53], [1.69, 17.09, 20.41], [1.72, 12.2, 20.11], [1.8, 7.1, 20.4], [1.35, 2.23, 20.61], [6.41, 18.18, 21.43], [6.56, 13.49, 21.38], [6.09, 8.53, 21.29], [6.87, 3.85, 21.57], [2.34, 15.92, 21.35], [2.2, 10.68, 20.13], [2.33, 6.0, 21.45], [1.42, 0.97, 21.67], [5.23, 15.69, 21.45], [5.42, 11.06, 21.35], [4.89, 5.3, 21.72], [5.48, 0.41, 21.19], [1.46, 12.82, 21.64], [1.16, 8.38, 21.2], [1.01, 3.58, 21.42], [0.73, 17.83, 21.5], [7.41, 20.07, 0.19], [7.31, 3.6, 0.29], [7.67, 7.64, 0.39], [7.73, 11.6, 0.33], [7.57, 15.77, 0.08], [1.77, 19.88, 0.2], [2.13, 4.27, 0.26], [1.57, 7.4, 0.3], [1.76, 11.62, 0.53], [1.49, 14.75, 22.98], [4.41, 19.92, 0.24], [4.51, 3.78, 0.38], [3.17, 9.55, 0.44], [4.38, 11.6, 0.14], [4.62, 15.63, 0.08], [0.36, 3.67, 2.02], [0.37, 7.72, 2.26], [0.28, 11.74, 2.33], [0.33, 15.74, 1.97], [0.27, 19.83, 2.04], [3.12, 3.61, 2.24], [3.2, 7.75, 2.05], [3.27, 11.71, 2.26], [3.17, 15.75, 1.95], [3.12, 19.82, 2.12], [6.0, 3.68, 2.19], [6.01, 7.66, 2.08], [6.05, 11.72, 2.08], [6.06, 15.77, 1.98], [6.0, 19.87, 2.05], [0.31, 5.68, 4.14], [0.28, 9.73, 4.22], [0.3, 13.77, 4.15], [0.28, 17.79, 3.92], [0.28, 1.62, 4.06], [3.16, 5.67, 4.16], [3.22, 9.73, 4.2], [3.21, 13.77, 4.12], [3.17, 17.78, 3.94], [3.14, 1.6, 4.11], [6.03, 5.66, 4.1], [6.06, 9.72, 4.16], [6.04, 13.77, 4.07], [6.04, 17.8, 3.95], [6.03, 1.62, 4.08], [0.31, 7.72, 6.15], [0.29, 11.77, 6.28], [0.34, 15.78, 6.1], [0.3, 19.84, 6.09], [0.3, 3.67, 6.18], [3.2, 7.71, 6.15], [3.21, 11.77, 6.25], [3.14, 15.78, 6.06], [3.12, 19.85, 6.06], [3.12, 3.65, 6.14], [6.02, 7.69, 6.12], [6.05, 11.78, 6.26], [6.04, 15.8, 6.02], [6.05, 19.86, 6.02], [6.06, 3.65, 6.15], [0.3, 9.73, 8.18], [0.3, 13.78, 8.33], [0.35, 17.82, 8.01], [0.29, 1.62, 8.17], [0.28, 5.73, 8.22], [3.18, 9.75, 8.2], [3.24, 13.8, 8.22], [3.08, 17.82, 7.95], [3.13, 1.62, 8.05], [3.15, 5.68, 8.13], [6.06, 9.73, 8.17], [6.04, 13.82, 8.33], [6.05, 17.88, 7.86], [6.04, 1.6, 8.07], [6.08, 5.67, 8.1], [0.34, 11.74, 10.32], [0.35, 15.94, 10.25], [0.07, -0.38, 10.32], [0.38, 3.61, 10.61], [0.9, 8.1, 12.2], [3.25, 11.62, 10.38], [3.34, 16.31, 11.08], [3.31, -0.4, 10.12], [3.24, 3.69, 10.47], [3.11, 7.68, 10.43], [6.01, 11.56, 10.63], [5.93, 17.95, 11.74], [5.61, 1.1, 11.93], [5.98, 3.65, 10.04], [6.08, 7.68, 10.22], [4.35, 17.2, 12.46], [4.58, 12.39, 11.64], [4.94, 6.83, 13.14], [4.45, 1.67, 13.11], [0.02, 15.35, 11.87], [0.39, 9.53, 13.02], [0.64, 4.2, 12.31], [0.2, -0.41, 12.28], [7.03, 17.3, 12.91], [7.62, 11.59, 11.72], [7.05, 5.6, 12.3], [7.09, 1.54, 12.74], [3.15, 14.62, 11.74], [2.72, 7.98, 12.31], [3.64, 4.11, 12.25], [2.64, 19.15, 13.11], [8.09, 16.14, 13.15], [8.1, 10.84, 13.16], [8.33, 5.2, 13.18], [8.22, 0.65, 13.4], [3.93, 13.52, 12.68], [3.79, 7.82, 13.54], [4.01, 3.13, 13.5], [3.85, 18.26, 13.61], [5.17, 19.17, 13.87], [5.08, 14.3, 13.53], [4.4, 9.26, 14.0], [5.29, 4.15, 13.94], [0.85, 17.13, 13.66], [0.37, 12.0, 13.89], [0.59, 6.63, 13.7], [0.79, 1.61, 13.98], [7.54, 15.09, 14.26], [6.74, 10.45, 13.93], [7.78, 4.59, 14.6], [7.58, -0.25, 14.62], [2.93, 12.71, 13.7], [2.96, 7.18, 14.77], [2.93, 3.05, 14.69], [3.29, 17.39, 14.86], [6.11, -0.66, 15.14], [6.09, 14.56, 14.78], [5.7, 9.65, 14.87], [6.31, 4.39, 15.22], [1.69, 17.25, 15.12], [1.75, 12.16, 14.71], [1.43, 6.93, 15.16], [1.74, 2.07, 15.19], [6.17, 18.28, 16.07], [6.24, 13.16, 15.55], [6.32, 8.32, 15.56], [6.21, 3.09, 16.14], [1.39, 15.86, 15.8], [2.04, 10.73, 15.44], [1.39, 5.64, 16.11], [2.27, 0.71, 15.88], [5.51, 15.69, 15.79], [5.29, 10.69, 16.02], [5.83, 5.71, 16.0], [5.42, 0.57, 15.91], [1.54, 13.24, 15.89], [0.92, 8.3, 15.84], [0.97, 2.97, 16.3], [1.18, 18.52, 15.95], [5.81, 16.9, 16.82], [5.72, 12.11, 16.66], [6.07, 7.17, 16.68], [5.69, 1.79, 16.94], [1.53, 14.58, 16.76], [1.54, 9.65, 16.55], [1.25, 4.35, 17.09], [1.76, -0.48, 16.82], [4.49, 17.09, 17.74], [4.39, 12.63, 17.4], [4.78, 7.52, 17.58], [4.3, 2.15, 17.67], [0.23, 14.59, 17.72], [0.36, 10.26, 17.48], [-0.1, 4.62, 17.96], [0.55, 0.03, 17.74], [7.15, 16.62, 17.66], [6.92, 11.92, 17.71], [7.4, 7.04, 17.6], [6.83, 1.35, 17.97], [2.91, 14.75, 17.58], [2.82, 9.25, 17.44], [2.6, 4.19, 18.0], [3.05, -0.96, 17.65], [8.19, 15.81, 18.58], [8.05, 11.12, 18.52], [7.96, 5.98, 18.68], [8.08, 0.72, 18.74], [3.85, 13.74, 18.43], [3.87, 8.54, 18.44], [3.62, 3.15, 18.74], [3.9, 18.33, 18.61], [5.21, 19.07, 19.16], [5.13, 14.4, 19.15], [4.81, 9.6, 19.2], [4.85, 3.88, 19.51], [0.84, 16.71, 19.08], [0.36, 12.26, 19.26], [0.65, 6.57, 19.43], [0.2, 1.94, 19.53], [7.43, 15.34, 19.9], [7.33, 10.18, 19.62], [6.74, 5.65, 19.69], [7.6, -0.41, 19.79], [2.9, 13.12, 19.56], [3.05, 7.68, 19.55], [2.77, 2.32, 19.84], [2.96, 17.93, 19.85], [5.24, 5.37, 12.28], [1.31, 18.43, 12.25], [7.42, 1.66, 1.99], [7.56, 5.67, 2.06], [7.48, 9.67, 2.05], [7.43, 13.74, 1.94], [7.38, 17.82, 1.77], [1.72, 1.57, 2.05], [1.76, 5.71, 2.18], [1.7, 9.74, 2.32], [1.76, 13.71, 2.11], [1.74, 17.77, 1.9], [4.56, 1.62, 2.06], [4.5, 5.68, 2.06], [4.72, 9.73, 2.19], [4.7, 13.74, 1.84], [4.66, 17.8, 1.84], [7.5, 3.65, 4.1], [7.44, 7.68, 4.1], [7.43, 11.77, 4.23], [7.48, 15.78, 4.01], [7.47, 19.83, 4.04], [1.68, 3.65, 4.16], [1.8, 7.71, 4.16], [1.77, 11.74, 4.27], [1.74, 15.76, 3.97], [1.68, 19.83, 4.06], [4.59, 3.64, 4.16], [4.61, 7.67, 4.07], [4.67, 11.74, 4.23], [4.61, 15.79, 3.98], [4.59, 19.82, 4.04], [7.49, 5.69, 6.14], [7.46, 9.74, 6.18], [7.47, 13.8, 6.26], [7.52, 17.8, 5.96], [7.49, 1.63, 6.12], [1.72, 5.71, 6.16], [1.76, 9.76, 6.21], [1.74, 13.75, 6.23], [1.71, 17.81, 5.91], [1.68, 1.63, 6.12], [4.6, 5.65, 6.15], [4.63, 9.73, 6.23], [4.64, 13.8, 6.18], [4.56, 17.84, 5.97], [4.6, 1.65, 6.09], [7.44, 7.7, 8.1], [7.38, 11.8, 8.41], [7.48, 15.82, 8.13], [7.45, 19.85, 8.1], [7.55, 3.66, 8.22], [1.79, 7.73, 8.12], [1.8, 11.81, 8.3], [1.77, 15.74, 8.27], [1.69, 19.86, 8.19], [1.72, 3.66, 8.27], [4.59, 7.7, 8.15], [4.66, 11.78, 8.34], [4.6, 15.84, 8.02], [4.6, 19.86, 7.98], [4.54, 3.65, 8.11], [7.48, 9.59, 10.04], [7.36, 17.8, 9.78], [7.39, 1.68, 10.04], [0.32, 7.64, 10.05], [1.7, 9.72, 10.06], [1.91, 13.72, 10.18], [1.78, 17.87, 10.05], [1.8, 1.63, 10.02], [1.77, 5.66, 10.02], [4.65, 9.62, 10.04], [5.92, 19.8, 10.17], [4.58, 1.66, 9.9], [4.65, 5.73, 9.95], [4.61, 17.78, 9.69], [7.4, 5.62, 10.13], [5.96, 15.95, 9.87]], "top_of_the_easiest_route_A": [[0.32, 1.73, 0.01], [-0.1, 4.44, 22.55], [0.33, 8.46, 22.94], [0.19, 12.48, 23.0], [0.07, 16.78, 22.88], [2.83, 0.67, 22.97], [3.29, 5.0, 22.6], [2.36, 9.73, 21.54], [2.89, 12.56, 22.99], [3.01, 16.68, 22.89], [5.64, 0.66, 22.92], [6.07, 5.73, 0.18], [5.98, 9.55, 0.02], [5.87, 12.32, 22.56], [5.81, 16.92, 22.61], [6.15, -0.82, 20.42], [6.05, 14.71, 20.44], [5.92, 9.85, 20.38], [5.83, 4.63, 20.53], [1.69, 17.09, 20.41], [1.72, 12.2, 20.11], [1.8, 7.1, 20.4], [1.35, 2.23, 20.61], [6.41, 18.18, 21.43], [6.56, 13.49, 21.38], [6.09, 8.53, 21.29], [6.87, 3.85, 21.57], [2.34, 15.92, 21.35], [2.2, 10.68, 20.13], [2.33, 6.0, 21.45], [1.42, 0.97, 21.67], [5.23, 15.69, 21.45], [5.42, 11.06, 21.35], [4.89, 5.3, 21.72], [5.48, 0.41, 21.19], [1.46, 12.82, 21.64], [1.16, 8.38, 21.2], [1.01, 3.58, 21.42], [0.73, 17.83, 21.5], [7.41, 20.07, 0.19], [7.31, 3.6, 0.29], [7.67, 7.64, 0.39], [7.73, 11.6, 0.33], [7.57, 15.77, 0.08], [1.77, 19.88, 0.2], [2.13, 4.27, 0.26], [1.57, 7.4, 0.3], [1.76, 11.62, 0.53], [1.49, 14.75, 22.98], [4.41, 19.92, 0.24], [4.51, 3.78, 0.38], [3.17, 9.55, 0.44], [4.38, 11.6, 0.14], [4.62, 15.63, 0.08], [0.37, 3.67, 2.02], [0.38, 7.72, 2.26], [0.29, 11.74, 2.31], [0.34, 15.75, 1.97], [0.27, 19.83, 2.04], [3.12, 3.61, 2.24], [3.2, 7.75, 2.06], [3.27, 11.71, 2.24], [3.18, 15.76, 1.94], [3.13, 19.82, 2.11], [6.0, 3.68, 2.19], [6.01, 7.66, 2.08], [6.05, 11.72, 2.06], [6.05, 15.77, 1.98], [6.01, 19.88, 2.05], [0.32, 5.68, 4.14], [0.29, 9.73, 4.21], [0.31, 13.79, 4.08], [0.27, 17.8, 3.93], [0.29, 1.62, 4.05], [3.17, 5.68, 4.16], [3.23, 9.72, 4.19], [3.21, 13.78, 4.03], [3.2, 17.8, 3.93], [3.14, 1.61, 4.1], [6.05, 5.67, 4.1], [6.08, 9.72, 4.15], [6.05, 13.78, 4.0], [6.05, 17.82, 3.96], [6.04, 1.63, 4.07], [0.32, 7.73, 6.15], [0.33, 11.77, 6.24], [0.38, 15.8, 6.03], [0.3, 19.85, 6.07], [0.31, 3.69, 6.18], [3.21, 7.71, 6.15], [3.22, 11.75, 6.22], [3.2, 15.8, 6.16], [3.14, 19.89, 6.04], [3.13, 3.67, 6.13], [6.04, 7.7, 6.13], [6.06, 11.77, 6.2], [6.02, 15.83, 6.01], [6.06, 19.87, 6.05], [6.08, 3.67, 6.14], [0.32, 9.75, 8.15], [0.4, 13.87, 8.24], [0.44, 17.79, 7.98], [0.3, 1.67, 8.15], [0.3, 5.75, 8.23], [3.21, 9.76, 8.21], [3.21, 13.78, 8.14], [3.11, 17.89, 7.92], [3.14, 1.66, 8.04], [3.18, 5.71, 8.12], [6.08, 9.77, 8.15], [5.98, 13.89, 7.92], [5.99, 17.86, 8.01], [6.06, 1.62, 8.06], [6.08, 5.7, 8.11], [0.28, 11.75, 10.23], [0.21, 15.98, 10.21], [0.18, -0.24, 10.38], [0.39, 3.66, 10.6], [0.93, 8.05, 12.22], [3.26, 11.6, 10.47], [3.25, 16.32, 11.46], [3.24, -0.26, 10.16], [3.26, 3.73, 10.49], [3.14, 7.75, 10.43], [6.2, 11.61, 10.42], [6.02, 17.87, 11.64], [5.61, 1.1, 11.93], [5.99, 3.69, 10.04], [6.06, 7.71, 10.23], [4.42, 17.34, 12.47], [3.66, 12.58, 11.85], [4.94, 6.82, 13.18], [4.42, 1.68, 13.07], [-0.0, 15.38, 11.85], [0.47, 9.46, 13.08], [0.64, 4.21, 12.31], [0.2, -0.36, 12.32], [7.07, 17.34, 12.91], [7.74, 11.45, 11.7], [7.04, 5.59, 12.31], [7.06, 1.56, 12.78], [2.87, 15.03, 12.57], [2.76, 7.98, 12.3], [3.63, 4.13, 12.28], [2.63, 19.21, 13.14], [8.1, 16.15, 13.15], [8.17, 10.78, 13.18], [8.33, 5.19, 13.18], [8.21, 0.7, 13.45], [3.61, 13.68, 13.04], [3.81, 7.84, 13.55], [4.01, 3.13, 13.51], [3.88, 18.37, 13.63], [5.16, 19.31, 13.9], [5.09, 14.17, 13.59], [4.42, 9.27, 13.98], [5.29, 4.13, 13.95], [0.86, 17.14, 13.68], [0.39, 11.97, 13.92], [0.61, 6.61, 13.7], [0.77, 1.68, 13.99], [7.53, 15.1, 14.26], [6.79, 10.4, 13.92], [7.79, 4.58, 14.6], [7.61, -0.21, 14.67], [2.89, 12.9, 14.27], [2.95, 7.22, 14.78], [2.95, 3.02, 14.72], [3.33, 17.43, 14.84], [6.13, -0.62, 15.17], [6.1, 14.54, 14.8], [5.72, 9.67, 14.86], [6.31, 4.39, 15.23], [1.75, 17.18, 15.12], [1.64, 12.14, 14.95], [1.43, 6.91, 15.17], [1.74, 2.05, 15.21], [6.15, 18.29, 16.03], [6.33, 13.18, 15.64], [6.3, 8.32, 15.58], [6.23, 3.11, 16.17], [1.48, 15.73, 15.72], [1.97, 10.67, 15.54], [1.42, 5.59, 16.08], [2.22, 0.64, 15.84], [5.53, 15.68, 15.82], [5.31, 10.72, 16.0], [5.83, 5.72, 15.99], [5.44, 0.59, 15.97], [1.22, 13.09, 16.19], [0.88, 8.23, 15.91], [1.0, 2.93, 16.36], [1.21, 18.39, 16.03], [5.76, 16.93, 16.81], [5.73, 12.12, 16.68], [6.06, 7.17, 16.68], [5.68, 1.82, 16.98], [1.44, 14.55, 16.82], [1.49, 9.58, 16.63], [1.25, 4.34, 17.1], [1.72, -0.52, 16.83], [4.41, 17.14, 17.68], [4.39, 12.64, 17.39], [4.77, 7.49, 17.59], [4.27, 2.18, 17.67], [0.13, 14.73, 17.73], [0.32, 10.18, 17.56], [-0.1, 4.63, 17.96], [0.46, 0.01, 17.68], [7.05, 16.73, 17.76], [6.88, 11.88, 17.77], [7.39, 7.04, 17.61], [6.79, 1.39, 18.05], [2.84, 14.7, 17.63], [2.8, 9.19, 17.49], [2.59, 4.22, 18.04], [3.0, -0.88, 17.73], [8.13, 15.92, 18.62], [8.05, 11.11, 18.56], [7.96, 5.98, 18.68], [8.07, 0.72, 18.74], [3.84, 13.73, 18.44], [3.88, 8.52, 18.46], [3.61, 3.17, 18.76], [3.88, 18.36, 18.62], [5.21, 19.06, 19.16], [5.13, 14.42, 19.14], [4.83, 9.6, 19.19], [4.86, 3.88, 19.5], [0.82, 16.79, 19.08], [0.37, 12.27, 19.24], [0.66, 6.58, 19.41], [0.23, 1.92, 19.5], [7.42, 15.39, 19.95], [7.36, 10.2, 19.7], [6.76, 5.65, 19.7], [7.6, -0.4, 19.8], [2.94, 13.1, 19.6], [3.09, 7.67, 19.6], [2.78, 2.33, 19.87], [2.97, 17.92, 19.87], [5.24, 5.38, 12.3], [1.29, 18.47, 12.31], [7.42, 1.67, 1.98], [7.56, 5.67, 2.06], [7.49, 9.68, 2.05], [7.43, 13.75, 1.9], [7.38, 17.82, 1.78], [1.72, 1.57, 2.05], [1.77, 5.72, 2.18], [1.7, 9.75, 2.32], [1.76, 13.73, 2.08], [1.74, 17.78, 1.9], [4.57, 1.62, 2.06], [4.5, 5.68, 2.06], [4.72, 9.73, 2.2], [4.71, 13.74, 1.8], [4.67, 17.8, 1.83], [7.51, 3.65, 4.09], [7.45, 7.68, 4.1], [7.44, 11.78, 4.21], [7.47, 15.79, 3.99], [7.46, 19.84, 4.04], [1.69, 3.65, 4.15], [1.81, 7.72, 4.17], [1.78, 11.74, 4.23], [1.78, 15.78, 3.98], [1.69, 19.82, 4.06], [4.6, 3.64, 4.14], [4.62, 7.67, 4.08], [4.67, 11.75, 4.19], [4.61, 15.81, 4.01], [4.61, 19.83, 4.04], [7.5, 5.7, 6.15], [7.47, 9.74, 6.16], [7.54, 13.82, 6.11], [7.49, 17.79, 6.04], [7.5, 1.65, 6.1], [1.72, 5.72, 6.18], [1.79, 9.75, 6.21], [1.76, 13.75, 6.1], [1.75, 17.84, 5.89], [1.68, 1.64, 6.11], [4.62, 5.66, 6.14], [4.64, 9.72, 6.21], [4.59, 13.76, 6.0], [4.6, 17.89, 5.97], [4.61, 1.68, 6.09], [7.45, 7.73, 8.12], [7.45, 11.86, 8.28], [7.56, 15.84, 8.01], [7.5, 19.89, 8.07], [7.55, 3.7, 8.21], [1.81, 7.76, 8.13], [1.82, 11.83, 8.32], [3.22, 15.87, 9.2], [1.69, 19.89, 8.15], [1.74, 3.71, 8.25], [4.61, 7.74, 8.17], [4.62, 11.79, 8.28], [4.57, 19.9, 7.99], [4.55, 3.68, 8.09], [7.52, 9.56, 10.03], [7.12, 13.9, 9.86], [7.59, 18.01, 9.76], [7.4, 1.73, 10.01], [0.36, 7.65, 10.06], [1.7, 9.77, 10.04], [1.78, 17.9, 10.09], [1.79, 1.71, 9.99], [1.82, 5.7, 10.02], [4.72, 9.73, 10.05], [6.0, 16.19, 9.79], [5.96, 19.84, 10.12], [4.6, 1.72, 9.89], [4.65, 5.76, 9.96], [4.42, 17.97, 9.81], [7.4, 5.67, 10.14], [4.81, 14.48, 9.99]]}, "notes_on_the_results": {"doubts": ["For P in place of Ni, with one Ni vacancy, at the interface: its route along [1-10] passes a form with an atom on another element's site, and such routes weren't sought systematically.", "For P in place of Ni, with one Ni vacancy, in the perfect crystal: its route in any direction passes a form with an atom on another element's site, and such routes weren't sought systematically.", "At the interface a lone Ni vacancy's lowest route passes through antisites in r²SCAN. Those weren't sought systematically beside the guest, so the guest's barrier may be too high, and its values don't compare with that vacancy's."]}, "run_times": ["search for forms and paths on the learned potential PET-MAD, 2 runs (319 atoms): 124 to 26,257 s each on 16 vCPUs (AMD EPYC 9755, Intel Xeon).", "r²SCAN relaxations of forms, paths and saddles in the DFT code, 28 runs (319 atoms): 26 to 493 s each on one H100.", "force constants on the learned potential PET-MAD, from which DFT's optimiser starts, 22 runs (319 atoms): 130 to 1,425 s each on 8 vCPUs (AMD EPYC, AMD EPYC 9755, Intel Xeon).", "search for forms and paths on the learned potential PET-MAD, 19 runs (127 to 319 atoms): 3 to 10,611 s each on 8 vCPUs (AMD EPYC, AMD EPYC 9755, Intel Xeon).", "r²SCAN single point, with a search for lower electronic states, in the DFT code, 23 runs (127 to 319 atoms): 36 to 128 s each on one H100.", "PBEsol stresses of the perfect crystal, for its lattice, in the DFT code (2 atoms): 5 s on 16 vCPUs (AMD EPYC).", "PBEsol single point, with a search for lower electronic states, in the DFT code, 7 runs (127 to 319 atoms): 21 to 46 s each on one H100.", "RPBE stresses of the perfect crystal, for its lattice, in the DFT code (2 atoms): 7 s on 16 vCPUs (AMD EPYC).", "RPBE single point, with a search for lower electronic states, in the DFT code, 7 runs (127 to 319 atoms): 22 to 51 s each on one H100.", "r²SCAN single point, with a search for lower electronic states, in the DFT code, 2 runs (128 to 320 atoms): 32 to 96 s each on one H200.", "PBEsol single point, with a search for lower electronic states, in the DFT code, 2 runs (128 to 320 atoms): 19 to 37 s each on one H200.", "RPBE single point, with a search for lower electronic states, in the DFT code, 2 runs (128 to 320 atoms): 20 to 40 s each on one H200.", "r²SCAN relaxations of forms, paths and saddles in the DFT code, 8 runs (127 atoms): 181 to 636 s each on 8 vCPUs (AMD EPYC 9755)."]}